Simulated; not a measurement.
{"formula": "BaNbF6", "space_group": "P-1", "property": "effective masses", "method": {"name": "r²SCAN without spin–orbit coupling or phonons, as the bare bands' conductivity masses, averaged over each edge's carriers at 300 K", "program": "The DFT code and BoltzTraP2 26.3.1"}, "notes": ["A carrier's mass is the harmonic mean over directions.", "The distance to the next band is the least at one k-point, among the states within 0.1 eV of the edge.", "The moments are held in their order, which a real crystal may have lost at 300 K. Another order, even of nearly the same energy, can halve or double a heavy mass.", "Values are capped at 50 mₑ. A heavier mass is only rough, and the interpolation's noise can make it far too light.", "The remaining notes are on the crystal's structure and ground state.", "r²SCAN can choose the wrong magnetic order, or give one to a crystal that really has none."], "caution": "Some of these results are doubtful; see the notes after them.", "structure": {"cell": {"a": 4.82, "b": 4.842, "c": 5.17, "alpha": 83.63, "beta": 97.1, "gamma": 82.55}, "sites": [["Ba", "1a", 0, 0, 0], ["Nb", "1h", 0.5, 0.5, 0.5], ["F", "2i", 0.1668, 0.728, 0.5734], ["F", "2i", 0.26, 0.4397, 0.1693], ["F", "2i", 0.435, 0.1632, 0.739]], "relaxed_in": "r²SCAN", "starting_structure": "a calculated one from the Alexandria database"}, "values": {"electron_mass_mₑ": 15, "electron_masses_by_direction_mₑ": {"at 3° from a": 6.1, "at 11° from [011]": 49, "at 17° from [01−1]": "over 50"}, "electron_density_of_states_mass_mₑ": 12, "effective_density_of_conduction_states_at_300_K_per_cm3": 1e+21, "distance_to_the_next_conduction_band_of_its_spin_eV": 0.01, "hole_mass_mₑ": 50, "hole_masses_by_direction_mₑ": {"at 7° from [1−11]": 25, "at 9° from [110]": "over 50", "at 10° from [1−1−1]": "over 50"}, "hole_density_of_states_mass_mₑ": 27, "effective_density_of_valence_states_at_300_K_per_cm3": 3.5e+21, "distance_to_the_next_valence_band_of_its_spin_eV": "over 3"}, "ground_state": {"method": "r²SCAN", "program": "dft", "energy_above_hull_meV_per_atom": 33, "magnetic_order": "antiferromagnetic", "kind_of_order_is_decided_in_this_method": false}, "notes_on_the_results": {"notes": ["Electrons: 6.11 mₑ at 3° from a, 48.6 at 11° from [011] and 57 at 17° from [01−1], with a harmonic mean of 14.9. Their density-of-states mass, with all bands and valleys, is 11.7 mₑ. At the edge's own wavevector, the next band of its spin lies 0.04 eV higher. Among the states within 0.1 eV of the edge, that vertical distance falls to about 0.01 eV.", "Holes: 25.3 mₑ at 7° from [1−11], 64 at 9° from [110] and 200 at 10° from [1−1−1], with a harmonic mean of 49.8. Their density-of-states mass, with all bands and valleys, is 27.1 mₑ. At the edge's own wavevector, the next band of its spin lies 5.11 eV lower. Among the states within 0.1 eV of the edge, that vertical distance falls to about 5.03 eV.", "The gap of these bands, 0.82 eV, is well under HSE06's, 2.35, so their edges may be other states than the real ones, or have other shapes.", "The magnetic cell is twice as large as the crystal's primitive cell. That folds the bands, so the next band can be the same one, brought from another wavevector.", "The remaining notes are on the crystal's structure and ground state.", "The crystal's relaxation moved far from the starting structure.", "The magnetic order is undecided, since the lowest states are too close to rank with confidence.", "The gap depends on the order: in r²SCAN and on the same k-points, another state, with a net moment of 1.0 μB per formula unit, has a gap that is 0.08 eV narrower.", "Without a U, the gap in r²SCAN of a compound with moments on an open d shell can be several times too narrow."], "on_the_method": {"known_error": "We have no test on magnets or on bands as narrow as its electrons' and holes', whose masses depend strongly on the functional, and whose real carriers often hop as small polarons."}}, "run_times": {"this_property": ["r²SCAN single point with band energies, 4 runs (16 atoms, 180 k-points, spin-polarised): from 28 s (bands at 104 k-points) to 43 s (bands at 320 k-points) on 16 vCPUs (AMD EPYC), summing to 2.4 min.", "BoltzTraP2, band interpolation and Boltzmann transport (16 atoms, 6 bands, 186 irreducible k-points): 5 s on 4 vCPUs (AMD EPYC).", "Together these used 38 vCPU-minutes."]}}